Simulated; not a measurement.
{"formula": "LuCoC2", "space_group": "Amm2", "property": "sound speeds, the Debye temperature, and rough estimates of the thermal conductivity", "method": {"name": "Christoffel's equation for sound, starting from the crystal as relaxed in r²SCAN", "program": "VASP 6.6.1", "run_in": "r²SCAN", "by_quantity": ["Debye temperature, longitudinal speed of sound, transverse speed of sound: r²SCAN, from the elastic constants"], "in_general": "The elastic constants, from strained cells in the ground state's own method, give the speeds and the Debye temperature. Cahill's model gives the conductivity of a glass, and Slack's formula a rough one for the crystal, with no scattering calculated and the anharmonicity guessed from Poisson's ratio. In our test on 51 measured crystals, with r²SCAN's elastic constants, Slack's was typically off by a factor of 2.6, either way. The ground state's own program gives the stresses. Our own scripts fit the elastic constants to them, and apply the published formulas."}, "structure": {"cell": {"a": 3.446, "b": 4.444, "c": 5.915}, "sites": [["Lu", "2a", 0, 0, 0], ["Co", "2b", 0.5, 0, 0.3832], ["C", "4e", 0.5, 0.1549, 0.6928]], "relaxed_in": "r²SCAN", "starting_structure": "a calculated one from the Materials Project"}, "values": {"longitudinal_sound_speed_of_a_polycrystal_in_km/s": 5.94, "shear_sound_speed_of_a_polycrystal_in_km/s": 3.38, "Debye_mean_of_the_sound_speeds_in_km/s": 3.72, "highest_sound_speed_in_any_direction_in_km/s": 7.0, "lowest_sound_speed_in_any_direction_in_km/s": 3.1, "acoustic_impedance_of_a_polycrystal_in_MRayl": 56.1, "Debye_temperature_from_the_elastic_constants_in_K": 493, "least_lattice_thermal_conductivity_at_300_K_by_Cahill's_model_in_W/(m_K)": 1.18, "lattice_thermal_conductivity_at_300_K_by_Slack's_formula_in_W/(m_K)": null}, "notes_on_the_results": {"notes": ["Sound, from the elastic constants by VASP's r²SCAN: in a polycrystal 5.94 km/s lengthwise and 3.38 in shear, from a bulk modulus of 189 GPa, a shear modulus of 108 GPa and a density of 9.46 g/cm³. Its acoustic impedance is 56.1 MRayl.", "The three waves' speeds in km/s are 5.02, 3.11 and 3.10 along a; 6.89, 3.99 and 3.11 along b; 6.24, 3.99 and 3.10 along c. Over all directions they range from 3.10 to 7.00.", "Debye temperature: 493 K, from a mean speed of 3.72 km/s, which is over the single crystal's directions and weights the slowest waves most.", "Cahill's model gives 1.18 W/(m K) at 300 K for the conductivity that its lattice would have as a glass, which is roughly the least that it could have.", "In r²SCAN it is a metal, whose electrons carry and scatter heat, so Slack's estimate is left out."]}, "run_times": {"this_calculation": ["The learned potential PET-OMat, finite-difference Hessian to precondition DFT's relaxation, 6 runs (4 atoms): 11 to 12 s each on 4 vCPUs (AMD EPYC), summing to 70 s.", "VASP, r²SCAN relaxation in a fixed cell for the elastic constants, 6 runs (4 atoms, 8,400 k-points): from 31 min (3 steps) to 62 min (4 steps) on 32 vCPUs, summing to 4.7 h.", "Together these used 150 vCPU-hours."]}}